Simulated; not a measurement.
{"layers_of": "F", "formula": "F", "series": "Only the coverage changes.", "face": "NiAl(110)", "about": "Part of a network of reactions for the thermal atomic layer deposition of NiAl on itself. The slab was cut from the crystal at rev-vdW-DF2's lattice (a = 2.881 Å), and is 6.2 Å thick, with its lowest 50% of atoms held and Al and Ni outermost. In rev-vdW-DF2 it had the lowest surface energy of 8 endings of 5 low-index faces that aren't polar, each in its smallest cell, at chemical potentials midway between those of the film's equilibria with its two neighbouring solids. In rev-vdW-DF2's tests of this slab with Cl, CO and an adatom, a finer k-mesh than the energies' moved an energy of adsorption by up to 0.02 eV (1.2%), a wider cell (where the site was the same) by 0.01 eV (1.1%), and more held layers by 0.04 eV (2.9%), where the percentages are of those energies' mean size.", "method": "Plane-wave PAW DFT in our DFT code. rev-vdW-DF2 made the structures and vibrations, from starts that learned potentials proposed, and r²SCAN+rVV10, optB88-vdW and RPBE are single points on those structures. optB88-vdW is close kin to rev-vdW-DF2, so their agreement shows little. RPBE has no dispersion, so it binds large fragments too weakly, to the slab and to each other. A star marks what is adsorbed. Energies are electronic, with no zero-point energy unless they say so. PET-MAD ran with D3 dispersion. The slab is Al32Ni32, with its lowest 32 atoms held, in a cell of 0.94 nm² by 22.5 Å, with a dipole correction. Its k-mesh is 2×2 shifted for structures and 3×3 for energies, which are extrapolated from a Gaussian smearing of 0.2 eV. Each energy had a search for lower electronic states. rev-vdW-DF2's also tested for a magnet, and the other methods have spin only where it found one. Each layer is the lowest that was found with every copy whole and touching the slab, and with no atom of the slab over about 1.8 Å from its site. It has to repeat with the cell, so an order that doesn't fit is missed. Copies may not come within bonding distance, of about 1.25 single bonds, except by metal, Si or B atoms, or as bare P. Nothing here tests a layer against breaking up, or against a compound of the film.", "known_errors": ["Against 9 binding energies of H, O and small molecules on Ru, Rh and Ir, derived from measurements, the mean absolute error was 0.33 eV (29% of the mean size) in rev-vdW-DF2, 0.49 (43%) in r²SCAN+rVV10, 0.33 (29%) in optB88-vdW and 0.29 (25%) in RPBE. In rev-vdW-DF2, all of them were too strong. RPBE's error is mostly that of NH₃ and two alkanes, which it binds too weakly or not at all. In rev-vdW-DF2, 7 differences between them of over 0.2 eV (0.61 on average) were 25% off, and 100% had the right sign. So rev-vdW-DF2 missed our pass mark (0.2 eV and 25%, with differences under 50% off and 85% right in sign). Trends between faces are barely tested. No measured case had a halogen, a precursor or a large ligand, or was on Mo or a compound.", "Against the 7 densest layers seen in vacuum on Ru and Rh, the mean absolute error was 0.10 of a layer (17% of the mean size) in rev-vdW-DF2, 0.14 (23%) in r²SCAN+rVV10, 0.10 (17%) in optB88-vdW and 0.08 (14%) in RPBE. Ours end where one more molecule binds by under 30 kT, partly at assumed temperatures, and Cl's and Br's were 56% and 31% too dense in rev-vdW-DF2, though slow sticking may limit the measured ones. Against 2 measured falls of binding with coverage on Ru, the mean absolute error was 0.18 eV (41% of the mean size) in rev-vdW-DF2, 0.15 (34%) in r²SCAN+rVV10, 0.18 (40%) in optB88-vdW and 0.07 (16%) in RPBE. So rev-vdW-DF2 met our pass mark (20% in the layers, and 0.2 eV and 50% in the falls). No measured case was of a large ligand, or on Mo or a compound.", "For 42 random fragments and faces, a search twice as long from another seed differed by 0.010 eV a copy on average over 216 counts (4% of their mean change with coverage), and 0.24 at worst, where no atom of the slab had moved by over 0.8 Å. Where one had, it was 0.037 eV a copy on average over 69 counts (11% of their mean change with coverage), and 0.23 at worst.", "In 54 random cases with no spin in the narrower cells, VASP's r²SCAN+rVV10 gave the changes in a copy's mean energy with coverage within 0.011 eV of this program's on average (2.4% of their mean size), and 0.05 eV at worst."], "search": "At each count the learned potential PET-MAD began 64 to 96 relaxations, of ordered and random arrangements and of changes to the lowest. Another learned potential also ranked the lowest, with short anneals. DFT relaxed up to 5 of each count, and a lower one may exist.", "reaction": "½ F2(g) → F*", "how_to_read": "A further copy's energy is the mean for those added since the row before. Structures have z from the clean slab's highest atom. Only the last listed copy vibrates, with everything else still, and it needn't be a typical one.", "clean_face_in_rev-vdW-DF2": {"sides_Å": [[9.98, 0.0], [-3.33, 9.41]], "repeats_of_its_smallest_cell": 8, "work_function_eV": 4.89, "highest_atoms_Å": "Al 5.82 4.70 -2.10; Al 0.83 4.70 -2.10; Al 4.16 2.35 -2.10; Al 7.48 0.00 -2.10; Al 9.15 2.35 -2.10; Al 2.49 0.00 -2.10; Al 2.49 7.06 -2.10; Al 7.48 7.06 -2.10; Ni 4.99 7.06 -2.13; Ni 0.00 7.06 -2.13; Ni 3.33 4.70 -2.13; Ni 6.65 2.35 -2.13; Ni 8.32 4.70 -2.13; Ni 1.66 2.35 -2.13; Ni 4.99 0.00 -2.13; Ni 9.98 0.00 -2.13; Al 4.16 5.88 0.00; Al -0.83 5.88 0.00; Al 2.49 3.53 0.00; Al 5.82 1.18 0.00; Al 7.48 3.53 0.00; Al 0.83 1.18 0.00; Al 0.83 8.23 0.00; Al 5.82 8.23 0.00; Ni 6.65 5.88 -0.18; Ni 1.66 5.88 -0.18; Ni 4.99 3.53 -0.18; Ni 8.32 1.18 -0.18; Ni 0.00 3.53 -0.18; Ni 3.33 1.18 -0.18; Ni 3.33 8.23 -0.18; Ni -1.66 8.23 -0.18"}, "layers": [{"copies": 1, "per_nm²": 1.1, "each_further_copy_eV": {"rev-vdW-DF2": -3.71, "r²SCAN+rVV10": -3.81, "optB88-vdW": -3.81, "RPBE": -3.46, "range": "0.35 eV, 9% of their mean size (0.10 eV without RPBE)", "signs": "agree"}, "in_rev-vdW-DF2": {"copies_by_their_bonds": {"F to 1 Al": 1}, "bonds_to_the_slab_Å": {"F–Al": "1.70"}, "mean_bader_charge_e": -0.88, "work_function_eV": 5.39, "largest_move_of_a_slab_atom_Å": 0.27, "the_last_copy's_wavenumbers_cm-1": "72 80 555", "structure_Å": "F 9.15 -1.18 1.96"}}, {"copies": 4, "per_nm²": 4.3, "each_further_copy_eV": {"rev-vdW-DF2": -3.82, "r²SCAN+rVV10": -3.97, "optB88-vdW": -3.91, "RPBE": -3.45, "range": "0.52 eV, 14% of their mean size (0.15 eV without RPBE)", "signs": "agree"}, "mean_of_all_copies_eV": {"rev-vdW-DF2": -3.79, "r²SCAN+rVV10": -3.93, "optB88-vdW": -3.89, "RPBE": -3.45}, "in_rev-vdW-DF2": {"copies_by_their_bonds": {"F to 2 Al": 4}, "bonds_to_the_slab_Å": {"F–Al": "1.91"}, "to_the_nearest_other_copy_Å": "2.88", "mean_bader_charge_e": -0.94, "work_function_eV": 5.21, "largest_move_of_a_slab_atom_Å": 0.3, "the_last_copy's_wavenumbers_cm-1": "124 237 358", "structure_Å": "F 1.66 9.41 1.55; F 0.00 7.06 1.55; F -1.66 4.70 1.55; F 6.65 2.35 1.55"}}, {"copies": 6, "per_nm²": 6.4, "each_further_copy_eV": {"rev-vdW-DF2": -3.65, "r²SCAN+rVV10": -3.75, "optB88-vdW": -3.76, "RPBE": -3.41, "range": "0.35 eV, 10% of their mean size (0.11 eV without RPBE)", "signs": "agree"}, "mean_of_all_copies_eV": {"rev-vdW-DF2": -3.74, "r²SCAN+rVV10": -3.87, "optB88-vdW": -3.84, "RPBE": -3.44}, "in_rev-vdW-DF2": {"copies_by_their_bonds": {"F to 2 Al": 4, "F to 1 Al": 2}, "bonds_to_the_slab_Å": {"F–Al": "1.69 to 1.90"}, "to_the_nearest_other_copy_Å": "2.85 to 4.34", "mean_bader_charge_e": -0.91, "work_function_eV": 6.12, "largest_move_of_a_slab_atom_Å": 0.31, "the_last_copy_is_bonded": "F to 1 Al", "the_last_copy's_wavenumbers_cm-1": "62 68 566", "structure_Å": "F 5.00 0.01 1.53; F 6.65 2.34 1.53; F -0.01 7.04 1.53; F -1.65 4.71 1.53; F 2.50 3.53 1.98; F 5.82 8.23 1.98"}}, {"copies": 8, "per_nm²": 8.5, "each_further_copy_eV": {"rev-vdW-DF2": -3.79, "r²SCAN+rVV10": -3.92, "optB88-vdW": -3.87, "RPBE": -3.39, "range": "0.53 eV, 14% of their mean size (0.13 eV without RPBE)", "signs": "agree"}, "mean_of_all_copies_eV": {"rev-vdW-DF2": -3.75, "r²SCAN+rVV10": -3.88, "optB88-vdW": -3.85, "RPBE": -3.43}, "in_rev-vdW-DF2": {"copies_by_their_bonds": {"F to 2 Al": 8}, "bonds_to_the_slab_Å": {"F–Al": "1.91 to 1.92"}, "to_the_nearest_other_copy_Å": "2.88", "mean_bader_charge_e": -0.93, "work_function_eV": 5.46, "largest_move_of_a_slab_atom_Å": 0.3, "the_last_copy's_wavenumbers_cm-1": "102 233 358", "structure_Å": "F 8.30 4.71 1.56; F 6.64 2.36 1.56; F -0.01 7.06 1.56; F 4.99 7.06 1.56; F 6.65 9.41 1.56; F 3.33 4.70 1.56; F 1.67 2.35 1.56; F 1.65 9.42 1.56"}}, {"copies": 10, "per_nm²": 10.7, "each_further_copy_eV": {"rev-vdW-DF2": -3.77, "r²SCAN+rVV10": -4.28, "optB88-vdW": -3.88, "RPBE": -3.23, "range": "1.05 eV, 28% of their mean size (0.51 eV without RPBE)", "signs": "agree"}, "mean_of_all_copies_eV": {"rev-vdW-DF2": -3.76, "r²SCAN+rVV10": -3.96, "optB88-vdW": -3.86, "RPBE": -3.39}, "in_rev-vdW-DF2": {"copies_by_their_bonds": {"F to 2 Al": 6, "F to 1 Al and 1 Ni": 4}, "bonds_to_the_slab_Å": {"F–Al": "1.75 to 1.89", "F–Ni": "2.09"}, "to_the_nearest_other_copy_Å": "2.49 to 2.73", "mean_bader_charge_e": -0.88, "work_function_eV": 5.72, "largest_move_of_a_slab_atom_Å": 0.4, "the_last_copy_is_bonded": "F to 1 Al and 1 Ni", "the_last_copy's_wavenumbers_cm-1": "251 270 470", "structure_Å": "F 6.15 3.49 1.32; F 4.49 8.20 1.31; F -1.52 4.79 1.57; F 6.79 9.50 1.57; F 4.85 -0.09 1.57; F 3.19 4.62 1.57; F 0.00 7.06 1.62; F 1.66 2.35 1.63; F 5.49 5.92 1.32; F 3.83 10.62 1.31"}}, {"copies": 12, "per_nm²": 12.8, "mean_of_all_copies_eV": {"rev-vdW-DF2": -3.85, "r²SCAN+rVV10": -4.04, "optB88-vdW": -3.98, "RPBE": -3.52}, "in_rev-vdW-DF2": {"copies_by_their_bonds": {"F to 2 Al": 8, "F to 1 Al and 1 Ni": 4}, "bonds_to_the_slab_Å": {"F–Al": "1.75 to 1.94", "F–Ni": "2.21"}, "to_the_nearest_other_copy_Å": "2.64 to 2.88", "mean_bader_charge_e": -0.9, "work_function_eV": 5.19, "largest_move_of_a_slab_atom_Å": 1.63, "the_last_copy_is_bonded": "F to 1 Al and 1 Ni", "the_last_copy's_wavenumbers_cm-1": "182 210 469", "structure_Å": "F 3.62 4.56 1.37; F 0.18 8.91 1.28; F 1.96 2.20 1.37; F 5.29 6.91 1.37; F -1.48 6.55 1.28; F -3.03 9.26 1.37; F -0.85 4.26 2.58; F 0.82 6.62 2.58; F 2.48 8.97 2.58; F 5.17 1.85 1.28; F 7.47 1.91 2.58; F 6.83 4.20 1.28"}}, {"copies": 14, "per_nm²": 14.9, "mean_of_all_copies_eV": {"rev-vdW-DF2": -3.77, "r²SCAN+rVV10": -3.98, "optB88-vdW": -3.9, "RPBE": -3.4}, "in_rev-vdW-DF2": {"copies_by_their_bonds": {"F to 2 Al": 9, "F to 1 Al and 1 Ni": 2, "F to 1 Al": 2, "F to 2 Al and 1 Ni": 1}, "bonds_to_the_slab_Å": {"F–Al": "1.75 to 1.97", "F–Ni": "2.18 to 2.19"}, "to_the_nearest_other_copy_Å": "2.42 to 2.55", "mean_bader_charge_e": -0.89, "work_function_eV": 5.26, "largest_move_of_a_slab_atom_Å": 1.68, "the_last_copy_is_bonded": "F to 2 Al", "the_last_copy's_wavenumbers_cm-1": "192 353 393", "structure_Å": "F 0.48 6.86 2.42; F 2.97 5.10 2.42; F 6.31 2.48 1.26; F -0.36 8.92 1.14; F 5.20 5.00 1.14; F 4.93 7.34 1.88; F 8.15 4.20 1.83; F 7.70 0.34 1.27; F -1.71 6.55 1.23; F -3.12 9.15 1.28; F 3.40 2.94 1.23; F 1.23 2.04 1.84; F 0.57 4.35 2.73; F 1.93 9.46 1.87"}}, {"copies": 15, "per_nm²": 16.0, "mean_of_all_copies_eV": {"rev-vdW-DF2": -3.8, "r²SCAN+rVV10": -4.01, "optB88-vdW": -3.93, "RPBE": -3.42}, "in_rev-vdW-DF2": {"copies_by_their_bonds": {"F to 2 Al": 10, "F to 1 Al and 1 Ni": 4, "F to 2 Al and 1 Ni": 1}, "bonds_to_the_slab_Å": {"F–Al": "1.77 to 1.96", "F–Ni": "2.09 to 2.18"}, "to_the_nearest_other_copy_Å": "2.41 to 2.56", "mean_bader_charge_e": -0.88, "work_function_eV": 5.36, "largest_move_of_a_slab_atom_Å": 1.73, "the_last_copy_is_bonded": "F to 2 Al", "the_last_copy's_wavenumbers_cm-1": "248 353 410", "structure_Å": "F 0.18 6.63 2.60; F 2.87 4.73 2.60; F 6.24 2.41 1.19; F -0.24 8.62 1.19; F 4.88 5.00 1.19; F 2.62 7.23 2.75; F 8.03 4.11 1.82; F 7.66 0.25 1.21; F -1.83 6.41 1.14; F -3.13 9.04 1.19; F 3.33 2.77 1.14; F 1.20 1.88 1.82; F 0.43 4.14 2.69; F 1.88 9.52 1.92; F 5.02 7.30 1.92"}}], "denser_layers": "With 16 copies DFT's relaxations left no such layer: one of the slab's atoms left its site (1 start). So the last row is where the search ended, and a real layer may saturate before or after it.", "unevenness": "In rev-vdW-DF2 these counts lie above patches of a thinner and a denser layer: 4 (0.24 eV a cell), 6 (0.64 eV a cell), 8 (0.77 eV a cell), 10 (0.93 eV a cell), 14 (0.54 eV a cell). Either the copies gather into islands, or the denser layer rebuilds the face, or the cell or the search missed a lower arrangement.", "lower_structures": ["In rev-vdW-DF2, with 12 in the cell, a start in which one of the slab's atoms left its site ended 1.65 eV a cell lower, so that layer is at best metastable.", "In rev-vdW-DF2, with 15 in the cell, a start in which one of the slab's atoms left its site ended 2.71 eV a cell lower, so that layer is at best metastable."], "whether_the_methods_agree_on_further_copies": {"margin_eV": 0.05, "on_each_member's_sign": {"agree": 5, "disagree": 0}, "on_each_pair's_order": {"agree": 0, "disagree": 5, "too_close_to_tell": 5}}, "doubts": ["Some of these results are doubtful; see the notes after them."], "notes_on_the_results": {"doubts": ["With 12, 14, 15 in the cell, atoms of the slab move by up to 1.7 Å, which the listed structures don't show. So those energies include a lifting of atoms or a rebuilding of the face, which wasn't searched for itself. They can lie several eV a cell above the lowest, so no further copy's energy is listed between such a row and the next."]}, "run_times": ["a search for a fragment's layers with the learned potential PET-MAD (84 atoms): 1,681 s on 16 vCPUs (AMD EPYC).", "anneals by molecular dynamics, and relaxations with a learned potential, and not DFT, 9 runs (65 to 80 atoms): 82 to 134 s each on one shared H100.", "relaxations with a learned potential, and not DFT, 9 runs (65 to 80 atoms): 1 to 5 s each on one shared H100.", "rev-vdW-DF2 relaxation of a slab in our DFT code, 36 runs (64 to 80 atoms): 23 to 212 s each on 16 vCPUs (AMD EPYC).", "rev-vdW-DF2 single point on a slab in our DFT code, with a search for lower electronic states, 10 runs (64 to 79 atoms): 11 to 218 s each on 16 vCPUs (AMD EPYC).", "r²SCAN+rVV10 single point on a slab in our DFT code, with a search for lower electronic states, 9 runs (64 to 79 atoms): 71 to 130 s each on 16 vCPUs (AMD EPYC).", "optB88-vdW single point on a slab in our DFT code, with a search for lower electronic states, 9 runs (64 to 79 atoms): 18 to 40 s each on 16 vCPUs (AMD EPYC).", "RPBE single point on a slab in our DFT code, with a search for lower electronic states, 9 runs (64 to 79 atoms): 17 to 37 s each on 16 vCPUs (AMD EPYC).", "rev-vdW-DF2 force constants of an adsorbate by finite differences in our DFT code, 8 runs (65 to 79 atoms): 47 to 90 s each on 16 vCPUs (AMD EPYC, Intel Xeon)."]}